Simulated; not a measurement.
{"formula": "Sc4Mg3", "space_group": "I4/mmm", "property": "a calculation that gave no result", "of": {"calculation": "magnetocrystalline anisotropy", "settings": {"functional": "r2SCAN", "self-consistent": false}}, "method": {"name": "magnetocrystalline anisotropy, for the crystal as relaxed in r²SCAN", "program": "dft"}, "notes": ["The remaining notes are on the crystal's structure and ground state.", "r²SCAN can give a metal moments that are too large, or that the real one lacks, and can choose the wrong order."], "caution": "The crystal's structure or ground state is in some doubt; see the notes after the results.", "structure": {"cell": {"a": 3.275, "c": 31.203}, "sites": [["Sc", "4e", 0, 0, 0.1435], ["Sc", "4e", 0, 0, 0.4281], ["Mg", "2a", 0, 0, 0], ["Mg", "4e", 0, 0, 0.2837]], "relaxed_in": "r²SCAN", "starting_structure": "a calculated one from the Alexandria database"}, "ground_state": {"method": "r²SCAN", "program": "dft", "energy_above_hull_meV_per_atom": 0, "magnetic_order": "antiferromagnetic", "kind_of_order_is_decided_in_this_method": false}, "notes_on_the_results": {"notes": ["The anisotropy is not settled, since the spins' response to spin–orbit coupling could not be solved.", "The remaining notes are on the crystal's structure and ground state.", "The magnetic order is undecided, since the lowest states are too close to rank with confidence."]}, "run_times": {"this_calculation": ["r²SCAN single point with force-theorem magnetic anisotropy, stopped by an error (14 atoms, 162 k-points, spin-polarised): 56 s on 16 vCPUs (AMD EPYC)."]}}